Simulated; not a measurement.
{"formula": "Ba4Ag3Au", "space_group": "Pm", "property": "plasma frequency and Fermi velocity", "method": {"name": "r²SCAN", "program": "The DFT code and BoltzTraP2 26.3.1", "known_error": "In our tests on 28 metals, its plasma frequencies missed the measured ones by 13% in the median and were mostly too high, most of all in the magnets Fe and FeSn, at 1.7 and 2.6 times the measured."}, "notes": ["BoltzTraP2 interpolated the bands from 1473 irreducible k-points. The sums over the Fermi surface are at 300 K, without spin–orbit coupling. The plasma frequency is Drude's, unscreened. All electrons are taken to have one mean free path λ, which isn't calculated. Correlations that make electrons heavier are left out."], "structure": {"cell": {"a": 6.592, "b": 4.956, "c": 8.668, "beta": 90.14}, "sites": [["Ba", "1a", 0, 0, 0], ["Ba", "1a", 0.2295, 0, 0.4883], ["Ba", "1b", 0.4899, 0.5, 0.8617], ["Ba", "1b", 0.7294, 0.5, 0.3552], ["Ag", "1a", 0.4849, 0, 0.1423], ["Ag", "1a", 0.7484, 0, 0.6448], ["Ag", "1b", 0.9739, 0.5, 0.7102], ["Au", "1b", 0.2383, 0.5, 0.2132]], "relaxed_in": "r²SCAN", "starting_structure": "a calculated one from the Open Quantum Materials Database"}, "values": {"plasma_frequency_eV": 2.54, "rms_fermi_velocity_1e5_m_per_s": 3.68, "resistivity_times_mean_free_path_1e-16_ohm_m2": 29.7, "lowest_plasma_frequency_eV": 2.33, "highest_plasma_frequency_eV": 2.8, "resistivity_times_mean_free_path_along_best_axis_1e-16_ohm_m2": 25.4, "resistivity_times_mean_free_path_along_worst_axis_1e-16_ohm_m2": 33.8}, "ground_state": {"method": "r²SCAN", "program": "dft", "energy_above_hull_meV_per_atom": 0, "magnetic_order": "none"}, "notes_on_the_results": {"notes": ["The plasma frequency is 2.80 eV along b, 2.46 at 11° from a and 2.33 at 11° from the normal to the ab plane, with a root mean square of 2.54. On their own k-mesh, these sums have 0.64 states per eV and atom at the Fermi level.", "The resistivity times λ is 25.4 × 10⁻¹⁶ Ω m² along b, 31.0 at 19° from a and 33.8 at 19° from the normal to the ab plane, with a harmonic mean of 29.7."]}, "run_times": {"this_property": ["r²SCAN single point with band energies, 7 runs (8 atoms, 144 k-points): from 19 s (bands at 208 k-points) to 71 s (bands at 1,473 k-points) on 16 vCPUs (AMD EPYC), summing to 3.6 min.", "BoltzTraP2, band interpolation and Boltzmann transport, 4 runs (8 atoms, 4 bands): from 2 s (84 irreducible k-points) to 11 s (1,473 irreducible k-points) on 4 vCPUs (Intel Xeon), summing to 18 s.", "Together these used 59 vCPU-minutes."]}}